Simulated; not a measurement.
{"formula": "BiMg2FeO6", "space_group": "R3", "property": "surface energy and band edges", "of": {"face": "(1 0 -1 1)", "terminations": ["O, with Mg at 0.41 Å, O at 0.84 Å and O at 1.26 Å beneath it as cut", "Bi, with O at 0.44 Å beneath it as cut"]}, "method": {"name": "r²SCAN+U (U = 2.5 eV on Fe) on a slab", "program": "dft"}, "notes": ["The cut breaks 11.6 Bi–O (2.07 to 2.17 Å) and 11.6 Mg–O (2.03 to 2.17 Å) bonds per nm², for the two new faces together.", "The slab's two sides differ, so its energy and stress are their means, and any pair of numbers is in the order of the terminations.", "With a U, the d or f electrons at a face may have several states, and no other was sought.", "The slab is bare and stoichiometric. A learned potential (PET-OMat) chose its cut.", "The values leave out spin–orbit coupling.", "The remaining notes are on the crystal's structure and ground state.", "In our tests on oxides, the gap in r²SCAN with a U missed measured ones by 0.5 eV on average, and was about as often too wide as too narrow.", "r²SCAN+U can choose the wrong magnetic order, or give one to a crystal that really has none."], "caution": "Some of these results are doubtful; see the notes after them.", "structure": {"cell": {"a": 5.235, "c": 14.054}, "sites": [["Bi", "3a", 0, 0, 0], ["Mg", "3a", 0, 0, 0.2082], ["Mg", "3a", 0, 0, 0.7088], ["Fe", "3a", 0, 0, 0.4973], ["O", "9b", 0.0091, 0.6986, 0.1042], ["O", "9b", 0.0391, 0.3707, 0.2687]], "relaxed_in": "r²SCAN+U (U = 2.5 eV on Fe)", "starting_structure": "a calculated one from the Alexandria database", "slab": {"atoms": 100, "thickness_A": 21.6, "surface_cell": {"a": 5.58, "b": 9.27, "gamma": 85.9}}}, "values": {"mean_surface_energy_J_per_m2": null, "ionisation_energy_eV": null, "electron_affinity_eV": null}, "ground_state": {"method": "r²SCAN+U", "program": "dft", "energy_above_hull_meV_per_atom": 21, "magnetic_order": "antiferromagnetic"}, "notes_on_the_results": {"notes": ["As cut, the slab has an electric field inside, from a polar cut or from charge that passes between its sides, and it wasn't relaxed. Another termination of this face needn't have one. Such a field tilts a slab's levels, and makes its energy depend on its thickness. So its figures are unreliable, and none is given as a value."], "on_the_method": {"known_error": "None applies, since it gives no value."}}, "run_times": {"this_property": ["The learned potential PET-OMat, first guess at the structure, which DFT may not use (20 atoms): 10 s on 4 vCPUs (AMD EPYC).", "The learned potential PET-OMat, screening and relaxations of candidate slabs, 6 runs: from 67 s (at most 96 atoms, 1 face) to 6.5 min (at most 200 atoms, 6 faces) on 16 vCPUs, summing to 17 min.", "r²SCAN+U single point, 34 runs (spin-polarised): from 13 s (20 atoms, 66 k-points) to 87 min (100 atoms, 66 k-points, cell with vacuum) on 16 vCPUs, summing to 5.0 h.", "r²SCAN+U single point, 2 runs (160 atoms, 30 k-points, spin-polarised, cell with vacuum): 10 min each on 32 vCPUs (Intel Xeon).", "r²SCAN+U relaxation in a fixed cell, 5 runs (spin-polarised, cell with vacuum): from 86 s (40 atoms, 12 k-points, 6 steps) to 6.5 min (60 atoms, 49 k-points, 6 steps) on 16 vCPUs (Intel Xeon), summing to 20 min.", "r²SCAN+U relaxation in a fixed cell (160 atoms, 16 k-points, spin-polarised, cell with vacuum, 7 steps): 7.5 min on 32 vCPUs (Intel Xeon).", "r²SCAN+U single point with band energies (60 atoms, 110 k-points, bands at 38 k-points, spin-polarised, cell with vacuum): 8.0 min on 16 vCPUs (Intel Xeon).", "r²SCAN+U single point with band energies (20 atoms, 32 k-points, bands at 1 k-point, spin-polarised): 56 s on 4 vCPUs (Intel Xeon).", "r²SCAN+U single point with band energies (160 atoms, 30 k-points, bands at 14 k-points, spin-polarised, cell with vacuum): 12 min on 32 vCPUs (Intel Xeon).", "HSE06 single point with band energies (20 atoms, 32 k-points, bands at 1 k-point, spin-polarised): 58 s on 16 vCPUs (AMD EPYC).", "HSE06 single point, 2 runs (spin-polarised, cell with vacuum): 2.6 min (40 atoms, 16 k-points) and 26 min (100 atoms, 6 k-points) on 16 vCPUs.", "Together these used 121 vCPU-hours.", "These runs were for 9 cuts of its faces together."]}}